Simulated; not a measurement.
{"step": "SiHF3* → SiHF2* + F*", "face": "CoSi₂(110)", "about": "Part of a network of reactions for the thermal atomic layer deposition of CoSi2 on itself. The slab was cut from the crystal at rev-vdW-DF2's lattice (a = 5.349 Å), and is 7.6 Å thick, with its lowest 60% of atoms held and Co and Si outermost. In rev-vdW-DF2 its surface energy is 16% above that of the lowest face that was tried, (111), at chemical potentials midway between those of the film's equilibria with its two neighbouring solids. In rev-vdW-DF2's tests of this slab with Cl, CO and an adatom, a finer k-mesh than the energies' moved an energy of adsorption by up to 0.03 eV (1.8%), a wider cell (where the site was the same) by 0.02 eV (1.3%), and more held layers by 0.03 eV (1.8%), where the percentages are of those energies' mean size.", "method": "Plane-wave PAW DFT in our DFT code. rev-vdW-DF2 made the structures and vibrations, from starts that learned potentials proposed, and r²SCAN+rVV10, optB88-vdW and RPBE are single points on those structures. optB88-vdW is close kin to rev-vdW-DF2, so their agreement shows little, and RPBE has no dispersion, so it binds large fragments too weakly. A star marks what is adsorbed. Each fragment is alone in its cell on a clean face, where a film that grows is crowded and rough. Energies are electronic, with no zero-point energy unless they say so. The slab is Co30Si60, with its lowest 54 atoms held, in a cell of 1.21 nm² by 25 Å, with a dipole correction. Its k-mesh is 2×2 shifted for structures and 3×3 shifted for energies, which are extrapolated from a Gaussian smearing of 0.2 eV. Each energy had a search for lower electronic states. rev-vdW-DF2's also tested for a magnet, and the other methods have spin only where it found one. Wavenumbers are with the slab held still, so by the reduced mass the stretch of a bond to one of its atoms is too low, by up to about half where that atom is much the lighter. Reactants and products are each at their lowest found, and apart, from runs that aren't among those timed here. For a metal complex that any cycle doses, a whole silane, H2, O2, O3 and N2O, that is only among the forms in which it lands from the gas. Free molecules and solids were relaxed in rev-vdW-DF2 too, in cells and meshes of their own, and each method has one cutoff for them and the slab. Atoms count as bonded within 1.22 times the sum of their covalent radii plus 0.1 Å, and hollows of different stacking aren't told apart.", "search": "The learned potential PET-MAD began 18 scans and 40 guesses with the bonds half made, and refined the lowest, which it also tried at 24 other places. Another learned potential climbed from 32 copies of the lowest tops. DFT tried 4 of the lowest paths, and a lower one may exist. Moves between sites and conformers are taken to be faster than the step. One calculator jumped between all these structures, which is the likely cause of any warning on its trajectory's energy.", "known_errors": ["Against 15 barriers of small molecules on Ru, Rh, Ir and NiAl, derived from measurements (three are those of functionals that match molecular beams, one of them RPBE), the mean absolute error was 0.41 eV (46% of the mean size) in rev-vdW-DF2, 0.50 (55%) in r²SCAN+rVV10, 0.35 (39%) in optB88-vdW and 0.16 (18%) in RPBE. On average rev-vdW-DF2 put the 7 from the gas 0.56 eV (77%) too low, the 5 splittings on the surface 0.29 eV (31%) too low and the 3 recombinations 0.28 eV (22%) too high. In rev-vdW-DF2, 29 differences between them of over 0.2 eV (0.87 on average) were 58% off, and 86% had the right sign. So rev-vdW-DF2 missed our pass mark (0.2 eV and 25%, with differences under 50% off and 85% right in sign). RPBE met it. Trends between faces are barely tested. No measured case had a halogen, a precursor or a large ligand, or was on Mo or a silicide.", "A random 162 steps were searched again on PET-MAD alone, about three times as hard and from another seed. In rev-vdW-DF2 its top was over 0.1 eV lower (about 14% of a typical barrier) in 24, and that much higher in 11. Only 10 of the lower ones were converged saddles that lead to the products, and those were at most 0.5 eV lower.", "As a test of the program alone, VASP made r²SCAN+rVV10 single points on the same structures for 1099 steps of smaller fragments without spin. Its barriers differed from our DFT code's by a mean 0.004 eV (0.6% of their mean size), and by at most 0.03."], "outcome": "The top is a saddle that was converged on DFT's forces, with a negative curvature along its mode. DFT relaxations from its two sides gave the structures before and after it. Those could stop at 0.05 eV/Å, so either may be a shelf and no true minimum.", "top_above_the_reactants_eV": {"rev-vdW-DF2": 0.94, "r²SCAN+rVV10": 0.9, "optB88-vdW": 0.98, "RPBE": 1.28, "range": "0.38 eV, 37% of their mean size (0.08 eV without RPBE)"}, "top_above_the_free_molecule_eV": {"rev-vdW-DF2": 0.72, "r²SCAN+rVV10": 0.61, "optB88-vdW": 0.69, "RPBE": 1.35, "range": "0.74 eV, 88% of their mean size (0.11 eV without RPBE)", "signs": "agree"}, "reaction_energy_eV": {"rev-vdW-DF2": -0.4, "r²SCAN+rVV10": -0.59, "optB88-vdW": -0.32, "RPBE": -0.11, "range": "0.48 eV, 135% of their mean size (0.27 eV without RPBE)", "signs": "agree"}, "rates": {"about": "By transition-state theory, at kT/h over the highest in free energy of the top and the two sides, with no tunnelling, diffusion or count of equivalent paths. Where two fragments meet, a constant is per site, and is to be multiplied by both coverages. The adsorbate's atoms vibrate harmonically on a rigid slab, with imaginary modes and those under 50 cm⁻¹ raised to that, which understates the entropy of what is loosely bound.", "°C": [200, 300, 400], "forward": {"rev-vdW-DF2_zero_point_change_to_the_top_eV": -0.04, "rev-vdW-DF2_prefactor_over_the_top_at_300_°C_per_s": "2.2e+11", "log10_rate_constant_per_s": {"rev-vdW-DF2": [1.8, 3.5, 4.6], "r²SCAN+rVV10": [2.2, 3.8, 4.9], "optB88-vdW": [1.3, 3.1, 4.3], "RPBE": [-1.9, 0.4, 2.1], "range": [4.1, 3.4, 2.8], "range_without_RPBE": [0.9, 0.7, 0.6]}}, "backward": {"rev-vdW-DF2_zero_point_change_to_the_top_eV": 0.01, "rev-vdW-DF2_prefactor_over_the_top_at_300_°C_per_s": "7.4e+12", "log10_rate_constant_per_s": {"rev-vdW-DF2": [-1.5, 1.0, 2.8], "r²SCAN+rVV10": [-3.1, -0.3, 1.7], "optB88-vdW": [-1.1, 1.4, 3.1], "RPBE": [-2.1, 0.5, 2.4], "range": [2.0, 1.7, 1.4], "range_without_RPBE": [2.0, 1.7, 1.4]}}, "from_the_gas": {"about": "Of an ideal gas that is trapped at every collision, and then either leaves or takes this step, on 15 sites a nm².", "collisions_per_site_and_s_at_10_Pa": [8700.0, 7900.0, 7300.0], "log10_chance_per_collision": {"rev-vdW-DF2": [-11.5, -10.1, -9.0], "r²SCAN+rVV10": [-10.3, -9.1, -8.1], "optB88-vdW": [-11.3, -9.8, -8.8], "RPBE": [-18.3, -15.6, -13.7], "range": [8.0, 6.5, 5.6], "range_without_RPBE": [1.2, 1.0, 0.9]}}}, "in_rev-vdW-DF2": {"apart": {"SiHF3*": "no bond to the slab", "F*": "F to 1 Si", "SiHF2*": "Si to 1 Co and 1 Si; H to 1 Co"}, "along_the_path": {"before": {"eV_against_the_top_on_the_structures_mesh": -0.91, "parting_Si2–F4_Å": 1.59, "bonded": "no bond to the slab"}, "top": {"eV_against_the_top_on_the_structures_mesh": 0.0, "parting_Si2–F4_Å": 1.74, "bonded": "Si to 1 Co and 1 Si; F to 1 Co"}, "after": {"eV_against_the_top_on_the_structures_mesh": -1.12, "parting_Si2–F4_Å": 2.98, "bonded": "Si to 1 Co; F to 1 Si"}}, "at_the_top": {"bonds_to_the_slab_Å": {"Si2–Co(s)": [2.49], "Si2–Si(s)": [2.78], "F5–Co(s)": [2.21]}, "own_bonds_Å": {"F1–Si2": 1.61, "Si2–H3": 1.48, "Si2–F4": 1.74, "Si2–F5": 1.7}, "bader_charge_e": -0.46, "bader_charges_e": {"F1": -0.85, "Si2": 2.72, "H3": -0.62, "F4": -0.87, "F5": -0.83}, "work_function_eV": {"clean": 5.09, "with_it": 5.44}, "d_band_centre_of_the_bonded_atoms_when_clean_eV": -1.17, "largest_move_of_a_slab_atom_Å": 0.21, "wavenumbers_cm-1": "73i 49 63 91 98 143 257 323 342 480 658 710 835 970 2202", "structure_Å": "F1 0.00 0.00 3.01; Si2 1.25 -0.77 2.34; H3 2.07 -1.56 3.28; F4 0.30 -2.14 1.85; F5 2.31 0.56 2.31; Co(s) 2.07 0.11 0.16; Si(s) 1.60 -2.08 -0.09"}}, "notes": ["SiHF3* is taken as it lands from the gas, with no full bond from its Si to the slab. A form with one may be much lower, and may be the one in which it lands on another face."], "doubts": ["Some of these results are doubtful; see the notes after them."], "notes_on_the_results": {"doubts": ["On PET-MAD the molecule broke as it landed in 22 of 112 tries, so it probably also has a faster way to split than this one."]}, "run_times": ["a search for a fragment's poses with the learned potential PET-MAD (95 atoms): 859 s on 16 vCPUs (AMD EPYC).", "a search for a step's saddles with the learned potential PET-MAD (95 atoms): 2,910 s on 16 vCPUs (AMD EPYC).", "rev-vdW-DF2 search for a saddle and its ends in our DFT code, with the learned potential PET-MAD choosing the steps, 2 runs (95 atoms): 853 to 950 s each on 16 vCPUs (Intel Xeon).", "rev-vdW-DF2 relaxation of a slab in our DFT code (90 atoms): 25 s on 16 vCPUs (AMD EPYC).", "rev-vdW-DF2 single point on a slab in our DFT code, with a search for lower electronic states, 3 runs (90 to 95 atoms): 59 to 810 s each on 16 vCPUs (AMD EPYC, Intel Xeon).", "r²SCAN+rVV10 single point on a slab in our DFT code, with a search for lower electronic states, 2 runs (90 to 95 atoms): 132 to 150 s each on 16 vCPUs (AMD EPYC).", "optB88-vdW single point on a slab in our DFT code, with a search for lower electronic states, 2 runs (90 to 95 atoms): 91 to 154 s each on 16 vCPUs (AMD EPYC, Intel Xeon).", "RPBE single point on a slab in our DFT code, with a search for lower electronic states, 2 runs (90 to 95 atoms): 38 to 88 s each on 16 vCPUs (AMD EPYC, Intel Xeon).", "searches for saddles and their ends with a learned potential, and not DFT (95 atoms): 24 s on one shared H100.", "rev-vdW-DF2 force constants of an adsorbate by finite differences in our DFT code (95 atoms): 365 s on 16 vCPUs (AMD EPYC)."]}